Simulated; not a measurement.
{"formula": "La3Ge", "space_group": "Pnma", "property": "plasma frequency and Fermi velocity", "method": {"name": "r²SCAN", "program": "The DFT code and BoltzTraP2 26.3.1", "known_error": "In our tests on 28 metals, its plasma frequencies missed the measured ones by 13% in the median and were mostly too high, most of all in the magnets Fe and FeSn, at 1.7 and 2.6 times the measured."}, "notes": ["BoltzTraP2 interpolated the bands from 1190 irreducible k-points. The sums over the Fermi surface are at 300 K, without spin–orbit coupling. The plasma frequency is Drude's, unscreened. All electrons are taken to have one mean free path λ, which isn't calculated. Correlations that make electrons heavier are left out.", "These are the figures of the magnetic order that is given, and can change much with that order."], "caution": "The crystal's structure or ground state is in some doubt; see the notes after the results.", "values": {"plasma_frequency_eV": 1.39, "rms_fermi_velocity_1e5_m_per_s": 2.14, "resistivity_times_mean_free_path_1e-16_ohm_m2": 59.5, "lowest_plasma_frequency_eV": 1.23, "highest_plasma_frequency_eV": 1.47, "resistivity_times_mean_free_path_along_best_axis_1e-16_ohm_m2": 52.5, "resistivity_times_mean_free_path_along_worst_axis_1e-16_ohm_m2": 73.1, "spin_polarisation_of_current_percent": 21}, "structure": {"cell": {"a": 8.157, "b": 9.79, "c": 6.703}, "sites": [["La", "4c", 0.0289, 0.25, 0.1373], ["La", "8d", 0.1819, 0.0574, 0.6319], ["Ge", "4c", 0.3759, 0.25, 0.9249]], "relaxed_in": "r²SCAN", "starting_structure": "a calculated one from the Open Quantum Materials Database"}, "ground_state": {"method": "r²SCAN", "program": "dft", "energy_above_hull_meV_per_atom": 21, "magnetic_order": "ferromagnetic", "kind_of_order_is_decided_in_this_method": false}, "notes_on_the_results": {"notes": ["The plasma frequency is 1.47 eV along b, 1.45 along c and 1.23 along a, with a root mean square of 1.39.", "The resistivity times λ is 52.5 × 10⁻¹⁶ Ω m² along b, 56.6 along c and 73.1 along a, with a harmonic mean of 59.5.", "The mean plasma frequency is 1.08 eV for the majority spin and 0.87 eV for the minority spin, which add in squares. In these sums the two spins have 0.32 and 0.22 states per eV and atom, with root-mean-square velocities of 2.18 and 2.10 × 10⁵ m/s. With one relaxation time, the current's spin polarisation is 21%, in favour of the majority spin.", "The remaining notes are on the crystal's structure and ground state.", "The magnetic order is undecided, since a rougher run with opposed spins, which are slight within the atomic spheres, ended near or below parallel spins and wasn't followed up. DFT often gives a metal weak moments that the real one lacks, so this one's may not be real."]}, "run_times": {"this_property": ["r²SCAN single point with band energies, 10 runs (16 atoms, 210 k-points, spin-polarised): from 55 s (bands at 36 k-points) to 6.0 min (bands at 490 k-points) on 16 vCPUs, summing to 37 min.", "BoltzTraP2, band interpolation and Boltzmann transport, 5 runs (16 atoms): from 3 s (22 bands, 36 irreducible k-points) to 13 s (24 bands, 1,190 irreducible k-points) on 4 vCPUs (Intel Xeon), summing to 34 s.", "Together these used 9.9 vCPU-hours."]}}